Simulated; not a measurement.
{"formula": "CdS", "space_group": "P6_3mc", "property": "a dopant's or impurity's charge states, levels and formation energy", "of": {"defect": "Cl on S's site"}, "series": ["Guests on S's site in CdS (P6_3mc)", "Cl on S's site in different crystals"], "results": {"r²SCAN+rVV10": {"method": {"name": "r²SCAN+rVV10 supercell at one k-point, searched from several starting structures in PBEsol, corrected for its size, and set against HSE06's band edges, with the energies of the states that are stable or nearly so from a larger supercell of 96 atoms", "program": "VASP 6.6.1 for the supercells and the alignment of the band edges, and our DFT code for the host's permittivities, gap in HSE06 and competing phases, with our own scripts for the search, the relaxations and the size correction", "known_error": "As it's run here, 16 levels of single donors were 0.12 eV from measured ones on average, or 39% of their mean depth. It gave no value for 4 more, which may be the harder ones. The tests of the method as it's run here weren't blind: the calculation, and our rules for which values count, were refined after results on those cases had been seen, though nothing was fitted to them. With earlier builds and no larger supercell, a blind test missed our pass mark on 20 donors, whose depths were 0.15 eV from measured ones on average (75% of the mean depth). Formation energies were checked only for 8 interstitial 3d metals in Si, and were 0.43 eV (16%) from measured ones on average, and mostly too low.", "formation_energies": "They are VASP's, all lowered by 0.03 eV, which is our DFT code's difference from it on single points at a charge of +1, each with its own elements. That is because VASP's PAW files here are lighter."}, "values": {"host_band_gap_in_HSE06_eV": 2.23, "stable_charges": [1, 0], "transition_levels": [{"charges": "+1/0", "rests_on": "a hydrogen-like model with r²SCAN's band mass", "above_valence_band_eV": 2.2, "below_conduction_band_eV": 0.03, "kind": "shallow donor"}], "formation_energy_with_fermi_level_at_valence_band_top_eV": {"+1": -1.37, "0": 0.83}, "formation_energy_with_fermi_level_in_mid_gap_eV": -0.25, "growth_for_these_energies": {"favours_the_defect": "most", "chemical_potentials_from_elements_at_0_K_eV": {"Cl": -2.14, "S": -1.57}, "in_equilibrium_with": ["elemental Cd", "solid CdCl₂ from the Materials Project"]}}, "bader_charges": {"method": "Bader's partition of r²SCAN+rVV10's density in our DFT code, on VASP's structures and spins, in units of e. They are usually much smaller than formal charges.", "by_the_cell's_charge": {"+1": {"guest": -0.66, "atom_that_it_replaces": -0.94, "nearest_neighbours": [{"element": "Cd", "count": 4, "mean_charge": 0.97, "in_the_perfect_crystal": 0.94}]}}}, "second_code": {"method": "Our DFT code repeated the stable states in r²SCAN+rVV10 as single points on VASP's structures and spins, with its own PAW files and its own energies of the elements. It then searched each for a lower electronic state, with the spin free and the atoms held. The structures, the band edges, any change in a larger supercell and any hydrogen-like estimate are taken from the first calculation, so those aren't checked.", "formation_energy_from_the_elements_in_mid_gap": {"VASP_eV": -0.8, "dft_eV": -0.82, "difference_as_percent": -3.4}, "search_by_charge": {"+1": "It found no state more than 0.05 eV lower."}}}, "HSE06": {"method": {"name": "HSE06 supercell at one k-point, with the atoms relaxed from where r²SCAN+rVV10 left them after a search in PBEsol, and corrected for its size, with r²SCAN+rVV10's changes of energy in a larger supercell of 96 atoms", "program": "Our DFT code, after the semilocal runs in VASP 6.6.1, with our own scripts for the search, the relaxations and the size correction", "known_error": "As it's run here, 19 levels of single donors were 0.10 eV from measured ones on average, or 32% of their mean depth. It gave no value for 1 more, which may be the harder ones. The tests of the method as it's run here weren't blind: the calculation, and our rules for which values count, were refined after results on those cases had been seen, though nothing was fitted to them. With an earlier build of VASP, no larger supercell and the atoms held, a blind test missed our pass mark on 20 donors, whose depths were 0.13 eV from measured ones on average (59% of the mean depth)."}, "values": {"host_band_gap_eV": 2.23, "stable_charges": [1, 0], "transition_levels": [{"charges": "+1/0", "rests_on": "a hydrogen-like model with r²SCAN's band mass", "above_valence_band_eV": 2.2, "below_conduction_band_eV": 0.03, "kind": "shallow donor"}]}}, "DD-RSH-CAM": {"method": {"name": "DD-RSH-CAM supercell at one k-point, with the atoms relaxed from where r²SCAN+rVV10 left them after a search in PBEsol, and corrected for its size, with r²SCAN+rVV10's changes of energy in a larger supercell of 96 atoms", "program": "Our DFT code, after the semilocal runs in VASP 6.6.1, with our own scripts for the search, the relaxations and the size correction", "known_error": "As it's run here, 20 levels of single donors were 0.15 eV from measured ones on average, or 50% of their mean depth, and mostly too deep. The tests of the method as it's run here weren't blind: the calculation, and our rules for which values count, were refined after results on those cases had been seen, though nothing was fitted to them. With an earlier build of VASP, no larger supercell and the atoms held, a blind test missed our pass mark on 17 donors, whose depths were 0.19 eV from measured ones on average (79% of the mean depth)."}, "values": {"host_band_gap_eV": 2.81, "stable_charges": [1, 0], "transition_levels": [{"charges": "+1/0", "rests_on": "a hydrogen-like model with r²SCAN's band mass", "above_valence_band_eV": 2.78, "below_conduction_band_eV": 0.03, "kind": "shallow donor"}]}}}, "agreement": "The functionals r²SCAN+rVV10, HSE06 and DD-RSH-CAM agree that this defect can turn positive (a donor level), and that it is stable at a charge of +1 and 0. A level counts here however deep it is, and needn't dope the crystal. The one level that can be compared is (+1/0): r²SCAN+rVV10, HSE06 and DD-RSH-CAM make it shallow by the same hydrogen-like model, and differ by under 1% of the gap. These results aren't independent: the hybrids start from r²SCAN+rVV10's structures and spins, or from each other's, and try no other charge, and r²SCAN+rVV10 takes HSE06's band edges.", "formation_energy_from_the_elements_in_mid_gap": {"about": "The guest comes from its element at 0 K, and any atom that it replaces returns to its own, so no compound limits their chemical potentials. The Fermi level is in the middle of HSE06's gap, and each method has its own lowest charge there. The elements have r²SCAN's structures and magnetic orders in each method, but for weak moments and moves worth under 0.05 eV, and any change that r²SCAN found in a larger supercell is added in each. Unless it's noted otherwise, the r²SCAN and rev-vdW-DF2 values are VASP's, shifted by our DFT code's difference from it on single points in r²SCAN. The HSE06 value comes from the same code and supercells as its levels, with no dispersion forces. The rev-vdW-DF2 value comes from single points in VASP on r²SCAN's structures and spins, at each charge within 0.5 eV of the lowest in r²SCAN. HSE06's and rev-vdW-DF2's formation energies haven't been checked against measurements.", "r²SCAN+rVV10": {"program": "VASP, shifted towards our DFT code", "charge": 1, "energy_eV": -0.82}, "HSE06": {"program": "our DFT code", "charge": 1, "energy_eV": -0.68, "by_charge_with_fermi_level_at_valence_band_top_eV": {"+1": -1.79}}, "rev-vdW-DF2": {"program": "VASP, shifted towards our DFT code", "charge": 1, "energy_eV": -0.77}, "agreement": {"on_the_sign": "they agree", "spread_eV": 0.14, "spread_as_percent_of_the_mean_size": 19}}, "explaining_quantities": {"about": "These are for the first supercell, and the charges that came out stable, except those whose energy is only an estimate. Each functional relaxes from the last one's structure, and stops once it's predicted to gain under 8 meV more (16 in r²SCAN, after its first step), so distances may be a few hundredths of an Å off its own minimum, or still the last one's. One k-point can split bonds that should be equal, by as much as 6% for a soft centre in a narrow gap, and so a splitting of that size doesn't show a real distortion. A guest's move off its site may be false too. Orbitals are Kohn–Sham ones at the supercell's one k-point, which misses the band edges, and count from that functional's own valence-band top with no correction for the cell's charge, so they aren't transition levels. The nearest atoms needn't all be bonded.", "host_band_edges_on_r²SCAN+rVV10's_structure_with_the_mean_potentials_aligned": {"r²SCAN+rVV10": {"valence_band_top_eV": 0.0, "conduction_band_bottom_eV": 1.6}, "HSE06": {"valence_band_top_eV": -0.38, "conduction_band_bottom_eV": 1.85}}, "host_static_permittivity_in_r²SCAN_principal_values": [8.5, 8.5, 9.1], "r²SCAN+rVV10": {"moments_and_shares": "within VASP's atomic spheres", "nearest_atoms_of_the_replaced_atom_Å": {"Cd": [2.53, 2.53, 2.53, 2.54]}, "by_charge": {"+1": {"no_atom_moved_in_this_functional": true, "nearest_atoms_Å": {"Cd": [2.74, 2.75, 2.77, 2.78]}, "guest_off_its_site_Å": 0.02, "largest_move_of_a_host_atom_Å": 0.25, "the_cell's_moment_μB": 0, "highest_filled_orbital": {"eV": -0.25, "percent_on_the_guest": 0}, "lowest_empty_orbital": {"eV": 2.42, "percent_on_the_guest": 2}}}}, "HSE06": {"moments_and_shares": "Hirshfeld's and Voronoi's, in our DFT code", "nearest_atoms_of_the_replaced_atom_Å": {"Cd": [2.53, 2.53, 2.53, 2.54]}, "by_charge": {"+1": {"no_atom_moved_in_this_functional": true, "nearest_atoms_Å": {"Cd": [2.74, 2.75, 2.77, 2.78]}, "guest_off_its_site_Å": 0.02, "largest_move_of_a_host_atom_Å": 0.25, "the_cell's_moment_μB": 0, "highest_filled_orbital": {"eV": -0.27, "percent_on_the_guest": 0}, "lowest_empty_orbital": {"eV": 3.06, "percent_on_the_guest": 2}}}}, "DD-RSH-CAM": {"moments_and_shares": "Hirshfeld's and Voronoi's, in our DFT code", "nearest_atoms_of_the_replaced_atom_Å": {"Cd": [2.53, 2.53, 2.53, 2.54]}, "by_charge": {"+1": {"no_atom_moved_in_this_functional": true, "nearest_atoms_Å": {"Cd": [2.74, 2.75, 2.77, 2.78]}, "guest_off_its_site_Å": 0.02, "largest_move_of_a_host_atom_Å": 0.25, "the_cell's_moment_μB": 0, "highest_filled_orbital": {"eV": -0.28, "percent_on_the_guest": 0}, "lowest_empty_orbital": {"eV": 3.68, "percent_on_the_guest": 2}}}}}, "structure": {"host": {"relaxed_in": "r²SCAN+rVV10", "relaxed_by": "our DFT code", "cell": {"a": 4.144, "c": 6.736}, "sites": [["Cd", "2b", "1/3", "2/3", 0], ["S", "2b", "1/3", "2/3", 0.3768]], "starting_structure": "a measured one from the Crystallography Open Database"}, "defect_in_r²SCAN+rVV10": {"supercell_vectors_Å": [[8.287, 0.0, -6.736], [-4.144, 7.177, -6.736], [4.144, 7.177, 6.736]], "the_16_nearest_atoms_from_the_guest_by_charge_Å": {"+1": [["Cd", 0.0, 2.59, 0.9], ["Cd", -2.25, -1.3, 0.89], ["Cd", 2.27, -1.31, 0.9], ["Cd", -0.01, -0.02, -2.78], ["S", -0.01, 2.41, -3.35], ["S", 2.09, -1.22, -3.35], ["S", -0.02, 2.37, 3.39], ["S", 2.06, -1.2, 3.39], ["S", -2.11, -1.23, -3.35], ["S", -4.15, 0.03, 0.0], ["S", 2.1, 3.58, 0.0], ["S", -2.05, -3.61, 0.0], ["S", -2.09, 3.59, 0.0], ["S", -2.08, -1.21, 3.38], ["S", 2.06, -3.61, 0.0], ["S", 4.16, 0.02, 0.0]]}}}, "notes": {"on all the methods": ["Charges from +1 to −1 were calculated, in a supercell of 48 atoms whose images lie 10.7 Å apart. There, at one mean-value k-point, away from Γ, VASP relaxed 17 defect structures with PBEsol, and then, with r²SCAN+rVV10, the best at each charge that the defect held. A relaxation stops, often at its first step in the second functional, once it is predicted to gain under 4 meV more in the first or 8 meV in the second (16 after its first step), and that gain is counted. One that runs out of steps may have up to 50 meV left. The size correction (after Kumagai and Oba) uses a static permittivity of 8.5 to 9.1 by axis. Of the structures in PBEsol, 4 began from random distortions, at a charge of +1. Where PBEsol left other forms near the best there, the lowest few were relaxed in r²SCAN+rVV10 too. Last, two in PBEsol began from the best structure of a nearby charge. That stage found no clearly lower state that is counted.", "At a charge of +1, it has 4 Cd at 2.74 to 2.78 Å, where S had 4 Cd at 2.53 Å.", "At a charge of −1 the extra electrons spread widely from each of the search's usual starting structures that settled in PBEsol, whose conduction band lies too low. So four distorted starting structures were relaxed again at a k-point where that band lies 0.78 eV higher. The lowest structure that kept those electrons localised was relaxed in r²SCAN+rVV10 at the usual k-point, and kept them there too.", "Only the nearest neighbours are listed, so longer bonds may be left out.", "Every value leaves out spin–orbit coupling, which in r²SCAN+rVV10 hardly changes the host's gap.", "The host was relaxed with its symmetry kept. On a coarser k-mesh that both codes took, VASP's gap with the supercell's PAW files differs from our DFT code's in HSE06 by −0.007 eV (−0.3%), and in DD-RSH-CAM by +0.011 eV (+0.4%).", "DD-RSH-CAM's share of exact exchange comes from the electronic permittivity in r²SCAN, and wasn't made self-consistent. Fitted to the screening in the random-phase approximation on r²SCAN's bands, its inverse range is 1.25 Å⁻¹.", "The search can still miss a lower structure. In 91 settled defects of a random sample, twelve further random starting structures at each charge that they held lowered the least energy at some Fermi level by over 0.1 eV in 11, in r²SCAN's first supercell. The median of those falls was 0.4 eV (17% of the gap), and the largest 1.9 eV. Counting unstable charges too, 27 of 424 states fell by over 0.1 eV. This record's values include no such further random structures.", "To scale any error here, 0.1 eV is 4.5% of this crystal's gap in HSE06. The tests and other runs of ours that the methods' notes cite mostly used earlier builds of the programs."], "on r²SCAN+rVV10": ["Aligned by the mean electrostatic potential, HSE06's valence-band top lies 0.38 eV below r²SCAN+rVV10's, and its conduction-band bottom 0.26 eV above r²SCAN+rVV10's, whose gap is 1.60 eV with the supercell's settings. Unless it is said below, a deep level stays put while those edges move, so its depth changes by that edge's shift.", "With r²SCAN+rVV10, VASP also relaxed the states that are stable or nearly so in a larger supercell, of 96 atoms whose images lie 13.5 Å apart, and corrected them likewise. That changed their energies by −0.01 eV at +1. The results include those changes, while the structures are the first cell's. Any other charge takes the change of the nearest one that was repeated. Counting from the valence-band top, the first cell alone gave (+1/0) shallow, about 0.03 eV from the conduction-band bottom by a hydrogen-like model.", "The level (+1/0) is shallow: no deeper state of its electron was found by a search that began in PBEsol, and a hydrogen-like model with a calculated band mass of 0.17 free-electron masses binds it by roughly 0.03 eV.", "With the Fermi level at the valence-band top, the formation energy is 3.97 eV at a charge of −1. By these runs that charge is never stable, and in a larger cell the defect may not keep it.", "Cl₂ is taken as no richer than at 1000 K and 1 bar, and all else is at 0 K. With the Fermi level less than 1.37 eV above the valence-band top its energy is below zero, so it would form until it had pushed the Fermi level back.", "The chemical potentials rest on energies at 0 K in r²SCAN+rVV10, by our DFT code, of the elements, the host and any competing phases, each relaxed within its symmetry and searched for lower magnetic states in small cells. Those phases were picked from lists of known and predicted crystals by earlier calculations and learned potentials' estimates, so one may have been missed. Unmeasured cells that seem to be only the host with a little of the guest weren't counted."], "on HSE06": ["Our DFT code then relaxed the perfect cell and three of the defect's structures in HSE06, on the same lattice but without dispersion forces. The perfect cell's atoms hardly moved. The valence-band top and the gap of 2.23 eV are HSE06's by our DFT code for the crystal's own cell, whose atoms were relaxed likewise, but on a k-mesh and with its symmetry kept. That hardly changed the gap.", "At each structure's end our DFT code searched for a lower electronic state, with the net spin free. The atoms were held in that search, so it can miss a state that is lower only once they have moved. For the states that count it found none more than 0.03 eV lower.", "With r²SCAN+rVV10, VASP also relaxed the states that are stable or nearly so in a larger supercell, of 96 atoms whose images lie 13.5 Å apart, and corrected them likewise. That changed their energies by −0.01 eV at +1. HSE06 wasn't run in that cell, and its energies at those charges are given the same changes. Any other charge takes the change of the nearest one that was repeated.", "As the Fermi level rises through the gap, the defect's charge goes from +1 to 0. (+1/0) is shallow: no deeper state of its electron was found, and a hydrogen-like model with a calculated band mass of 0.17 free-electron masses binds it by roughly 0.03 eV. No negative state was found to be stable in the gap.", "Counting from the valence-band top, the study from r²SCAN+rVV10's energies, in the same gap, has (+1/0) shallow, about 0.03 eV from the conduction-band bottom by a hydrogen-like model.", "In HSE06 some of the charge is in a band at a charge of 0, so that state is left out.", "The defect's own relaxation in HSE06 gained 0.00 eV at +1 and 0.02 eV at −1.", "These further numbers aren't settled. A state at a charge of 0 isn't counted, since some of the charge is in a band. If it is counted, then by HSE06's own states, at +1, 0 and −1, (+1/0) lies 0.58 eV inside the conduction band. The energy of so spread an electron depends on the cell. At its one k-point, the perfect crystal's lowest empty level lies 0.93 eV above the conduction-band bottom, and the electron gains up to 0.11 eV by exchange with itself.", "A shallow level's depth isn't the hybrid's own, since the model takes the mass and permittivity that the study in r²SCAN used."], "on DD-RSH-CAM": ["Our DFT code then relaxed the perfect cell and three of the defect's structures in DD-RSH-CAM, on the same lattice but without dispersion forces. The perfect cell's atoms hardly moved. The valence-band top and the gap of 2.81 eV are DD-RSH-CAM's by our DFT code for the crystal's own cell, whose atoms were relaxed likewise, but on a k-mesh and with its symmetry kept. That hardly changed the gap. DD-RSH-CAM's share of exact exchange falls from 100% at short range to 18% at long range, which is the inverse of the crystal's electronic permittivity, and is half way between at 0.4 Å.", "At each structure's end our DFT code searched for a lower electronic state, with the net spin free. The atoms were held in that search, so it can miss a state that is lower only once they have moved. For the states that count it found none more than 0.03 eV lower.", "With r²SCAN+rVV10, VASP also relaxed the states that are stable or nearly so in a larger supercell, of 96 atoms whose images lie 13.5 Å apart, and corrected them likewise. That changed their energies by −0.01 eV at +1. DD-RSH-CAM wasn't run in that cell, and its energies at those charges are given the same changes. Any other charge takes the change of the nearest one that was repeated.", "As the Fermi level rises through the gap, the defect's charge goes from +1 to 0. (+1/0) is shallow: no deeper state of its electron was found, and a hydrogen-like model with a calculated band mass of 0.17 free-electron masses binds it by roughly 0.03 eV. No negative state was found to be stable in the gap (though the crossing (+1/−1) lies only 0.47 eV inside the conduction band).", "Counting from the valence-band top, the study from r²SCAN+rVV10's energies, in HSE06's gap of 2.2 eV, has (+1/0) shallow, about 0.03 eV from the conduction-band bottom by a hydrogen-like model.", "In DD-RSH-CAM some of the charge is in a band at a charge of 0, so that state is left out.", "The defect's own relaxation in DD-RSH-CAM gained 0.00 eV at +1 and 0.02 eV at −1.", "These further numbers aren't settled. A state at a charge of 0 isn't counted, since some of the charge is in a band. If it is counted, then by DD-RSH-CAM's own states, at +1, 0 and −1, (+1/0) lies 0.40 eV inside the conduction band. The energy of so spread an electron depends on the cell. At its one k-point, the perfect crystal's lowest empty level lies 0.98 eV above the conduction-band bottom, and the electron gains up to 0.31 eV by exchange with itself.", "A shallow level's depth isn't the hybrid's own, since the model takes the mass and permittivity that the study in r²SCAN used."]}, "run_times": ["HSE06 single point, with a search for lower states, in our DFT code (48 atoms): 13 s on one H100.", "HSE06 relaxation, with a search for lower states, in our DFT code, 2 runs (48 atoms): 13 to 21 s each on one H200.", "HSE06 band edges of the host in our DFT code (4 atoms): 8 s on 16 vCPUs (AMD EPYC).", "HSE06 relaxation of the host's own cell in our DFT code (4 atoms): 7 s on 8 vCPUs (AMD EPYC).", "HSE06 relaxation, with a search for lower states, in our DFT code, 2 runs (48 atoms): 12 to 14 s each on one H100.", "DD-RSH-CAM single point, with a search for lower states, in our DFT code (48 atoms): 29 s on one H100.", "DD-RSH-CAM relaxation, with a search for lower states, in our DFT code, 4 runs (48 atoms): 11 to 28 s each on one H200.", "DD-RSH-CAM band edges of the host in our DFT code (4 atoms): 9 s on 16 vCPUs (AMD EPYC).", "DD-RSH-CAM relaxation of the host's own cell in our DFT code (4 atoms): 24 s on 8 vCPUs (Intel Xeon).", "HSE06 single point of a reference in our DFT code, 2 runs (2 to 32 atoms): 5 to 67 s each on 8 vCPUs (AMD EPYC).", "r²SCAN+rVV10 single point, with a search for lower states, in our DFT code, 2 runs (48 atoms): 30 s each on 8 vCPUs (AMD EPYC).", "r²SCAN+rVV10 single point of a reference in our DFT code, 2 runs (2 to 32 atoms): 3 to 6 s each on 8 vCPUs (AMD EPYC)."]}